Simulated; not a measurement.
{"formula": "ZrAuZnSn", "space_group": "Pmmm", "property": "orbital make-up of the electronic states", "method": {"name": "r²SCAN, with Löwdin's projections of the states", "program": "our DFT code", "known_error": "In our tests on 61 crystals, our DFT code and VASP agreed within 0.05 eV on a centre and 1 point on a share nine times in ten, but another choice of orbitals often changes a share by 10 to 60% of itself, and typically moves a centre by 0.1 eV, or by 0.3 for an early metal's d and 0.7 for a metal's p."}, "notes": ["Our DFT code projects the states on free atoms' orbitals, made orthogonal by Löwdin's method, and our own script averages over energy, so counts and shares are approximate.", "A shell's centre is the mean energy of the middle 80% of its filled states, over all its element's atoms, and its marks are the means around their 10% and 90% points. Its count includes its share of the bonds, so a formally empty shell has one too.", "In our tests against measurement (in arXiv:1505.05245 and arXiv:2007.11150), r²SCAN put the d states of Zn and Cd 1.6 to 3.2 eV too high.", "Energies are from the Fermi level, and states are counted down to −12 eV, or −17 for Zr 4d, Zn 3d, Sn 5s and Sn 5p. A shell may have gaps between its marks, so its centre is a mean and needn't be a level. Weight in a distant band can pull a mark far out, and the centre too.", "Densities of states are of both spins, and are converged to about 5%, except beside narrow peaks and in dips. Those at the Fermi level are averaged over about 0.1 eV, so beside a steep edge they take in its tail.", "The rest of the states lies in shells that aren't named, such as most elements' outer s, or in no orbital, as between the atoms. Most metals' empty p shells aren't projected on, so their neighbours' counts and shares take in part of that weight.", "These states are calculated without spin–orbit coupling, which would split Au 5d and Sn 5p."], "values": {"filled_shells": {"Zr 4d": {"electrons_per_atom": 3.5, "centre_eV": -2.29, "lower_mark_eV": -6.4, "upper_mark_eV": -0.4}, "Au 5d": {"electrons_per_atom": 9.6, "centre_eV": -5.0, "lower_mark_eV": -6.1, "upper_mark_eV": -3.3}, "Zn 3d": {"electrons_per_atom": 10.0, "centre_eV": -7.55, "lower_mark_eV": -7.7, "upper_mark_eV": -7.2}, "Sn 5s": {"electrons_per_atom": 1.5, "centre_eV": -8.06, "lower_mark_eV": -9.9, "upper_mark_eV": -3.2}, "Sn 5p": {"electrons_per_atom": 3.1, "centre_eV": -3.68, "lower_mark_eV": -6.9, "upper_mark_eV": -1.2}}, "states_at_the_fermi_level_per_eV_per_atom": 0.32, "mean_states_per_eV_per_atom_in_ranges_from_the_fermi_level": {"−1.5 to 0 eV": 0.45, "−0.3 to 0 eV": 0.37, "0 to 0.3 eV": 0.33, "0 to 1.5 eV": 0.4}, "shares_at_the_fermi_level_percent": {"Zr 4d": 66, "Sn 5p": 9, "Au 5d": 6, "Zn 3d": 1, "the rest": 17}, "states_at_the_fermi_level_per_eV_per_atom_of_its_element": {"Zr 4d": 0.85, "Au 5d": 0.084, "Zn 3d": 0.008, "Sn 5s": 0.006, "Sn 5p": 0.12}}, "structure": {"cell": {"a": 4.132, "b": 4.213, "c": 4.354}, "sites": [["Zr", "1a", 0, 0, 0], ["Au", "1g", 0, 0.5, 0.5], ["Zn", "1d", 0.5, 0, 0.5], ["Sn", "1f", 0.5, 0.5, 0]], "relaxed_in": "r²SCAN", "starting_structure": "a calculated one from the Alexandria database"}, "ground_state": {"method": "r²SCAN", "program": "our DFT code", "energy_above_hull_meV_per_atom": 23, "magnetic_order": "none"}, "notes_on_the_results": {"notes": ["Within 1.5 eV of the Fermi level the density of states, per eV and atom and averaged over about 0.1 eV, is highest (0.78) at the upper end of that range. Within 1.5 eV of the Fermi level it is lowest (0.27) at +0.90 eV."]}, "run_times": {"this_property": ["Our DFT code, r²SCAN single point with density of states (4 atoms, 648 k-points, 3,840-point k-mesh for the density of states): 33 s on 4 vCPUs (AMD EPYC)."]}}